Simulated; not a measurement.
{"formula": "BaLaBiCuO5", "space_group": "P4mm", "property": "altermagnetism and spin splitting", "method": {"name": "r²SCAN+U (U = 3 eV on Cu)", "program": "dft", "known_error": "Its classing of a given order agreed with a second analysis for all 137 antiferromagnets in our tests, so it is as sure as the calculated order and structure."}, "notes": ["In the calculated order, spins are opposed in all of the Cu–Cu pairs at 4.00 Å and in none at 5.66 Å. The real crystal's pattern can be another.", "The values leave out spin–orbit coupling.", "The remaining notes are on the crystal's structure and ground state.", "In our tests on ten oxides and oxychlorides of divalent Cu, the gap in r²SCAN with a U missed measured ones by 0.4 eV on average, and was from 1.0 too narrow to 0.4 too wide.", "r²SCAN+U can choose the wrong magnetic order, or give one to a crystal that really has none.", "Where Cu is beyond divalent, the gap and the moments can be false: r²SCAN with a U gave both to LaCuO₃, whose films are paramagnetic metals (Wang et al., arXiv:2504.07369, 2025)."], "structure": {"cell": {"a": 4.001, "c": 9.112}, "sites": [["Ba", "1a", 0, 0, 0], ["La", "1a", 0, 0, 0.3963], ["Bi", "1b", 0.5, 0.5, 0.673], ["Cu", "1b", 0.5, 0.5, 0.1936], ["O", "1b", 0.5, 0.5, 0.9348], ["O", "2c", 0.5, 0, 0.2195], ["O", "2c", 0.5, 0, 0.5579]], "relaxed_in": "r²SCAN+U (U = 3 eV on Cu)", "starting_structure": "a calculated one from the Alexandria database"}, "values": {"is_altermagnet": false, "largest_spin_moment_within_a_sphere_μB": 0.59}, "ground_state": {"method": "r²SCAN+U", "program": "dft", "energy_above_hull_meV_per_atom": 83, "magnetic_order": "antiferromagnetic"}, "notes_on_the_results": {"notes": ["It isn't an altermagnet, since a translation takes one spin's atoms to the other's, which makes the two spins' bands the same at every k-point. None of the orders that were searched is one."]}}